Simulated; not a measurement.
{"formula": "CaMg14Si", "space_group": "Amm2", "property": "relaxed structure and formation energy", "method": {"name": "r²SCAN", "program": "dft", "known_error": "On alloys and other crystals with few anions or none in our tests, it missed measured formation enthalpies by 0.05 eV per atom and volumes by 1.5% on average. Its competing phases and elements may have used any of our builds. Put on one zero, their energies agreed within 0.13 meV per atom in nine of ten, but about one magnetic run in fifty ended in another state."}, "notes": ["A learned potential took the relaxation's first steps, and DFT finished it. No distortion of lower symmetry was looked for, except any that an order of spins or orbitals brings, so the crystal may be unstable against one.", "The hull is built from a list of measured and predicted phases of these elements, in the same method. Most of those were relaxed by a learned potential and then loosely by DFT, which in a few left the potential's cell as it was.", "The states at the Fermi level are averaged over about 0.1 eV.", "A label such as Mg1 counts that element's sites, in the structure's order.", "The formation energy is relative to fcc Ca, hcp Mg and diamond Si.", "The relaxed crystal is itself among the listed phases, one from the Materials Project."], "caution": "Some of these results are doubtful; see the notes after them.", "values": {"formation_energy_eV_per_atom": 0.013, "energy_above_hull_meV_per_atom": 107, "cohesive_energy_eV_per_atom": 1.91, "band_gap_eV": 0.0, "states_at_fermi_level_per_eV_per_atom": 0.42, "unenhanced_sommerfeld_coefficient_mJ_per_K2_per_mol_of_atoms": 0.99, "density_g_per_cm3": 1.86, "volume_Å3_per_atom": 22.73, "magnetic_order": "none", "dimensions_of_bonding": 3, "is_polar": true, "nearest_neighbours_Å": {"Mg–Si": 2.93, "Mg–Mg": 3.0, "Ca–Si": 3.12}, "neighbours": {"Ca": "2 Si at 3.12 Å and 10 Mg at 3.21 to 3.25 Å", "Mg1": "12 Mg at 3.11 to 3.26 Å [anticuboctahedron]", "Mg2 and Mg6": "12 Mg at 3.04 to 3.36 Å [anticuboctahedron]", "Mg3": "1 Si at 3.05 Å and 11 Mg at 3.11 to 3.36 Å", "Mg4": "11 Mg at 3.09 to 3.29 Å and 1 Ca at 3.21 Å [anticuboctahedron]", "Mg5": "1 Si at 2.93 Å, 8 Mg at 3.00 to 3.26 Å and 2 Ca at 3.23 and 3.24 Å", "Mg7": "10 Mg at 3.09 to 3.31 Å, 1 Si at 3.14 Å and 1 Ca at 3.25 Å [anticuboctahedron]", "Si": "8 Mg (2 at 2.93, 2 at 3.05 and 4 at 3.14 Å) and 2 Ca at 3.12 Å [2 more Mg at 3.54 Å]"}, "lowest_mixture_of_other_formulas": [{"formula": "Mg", "share_of_atoms": 0.812}, {"formula": "CaMgSi", "space_group": "Pnma", "share_of_atoms": 0.188, "formation_energy_eV_per_atom": -0.503, "structure_is_from": "the Materials Project"}], "energy_above_that_mixture_meV_per_atom": 107}, "structure": {"cell": {"a": 10.306, "b": 6.22, "c": 11.346}, "sites": [["Ca", "2a", 0, 0, 0], ["Mg", "2b", 0.5, 0, 0.0115], ["Mg", "2b", 0.5, 0, 0.5077], ["Mg", "4c", 0.229, 0, 0.3556], ["Mg", "4c", 0.2602, 0, 0.8445], ["Mg", "4d", 0, 0.2415, 0.748], ["Mg", "4e", 0.5, 0.2447, 0.2606], ["Mg", "8f", 0.253, 0.2482, 0.5999], ["Si", "2a", 0, 0, 0.5258]], "relaxed_in": "r²SCAN", "before_relaxation": {"source": "a calculated one from the Alexandria database", "space_group": "Amm2", "cell": {"a": 10.317, "b": 6.23, "c": 11.493}, "sites": [["Ca", "2a", 0, 0, 0], ["Mg", "2b", 0.5, 0, 0.0108], ["Mg", "2b", 0.5, 0, 0.5069], ["Mg", "4c", 0.2247, 0, 0.3586], ["Mg", "4c", 0.258, 0, 0.8441], ["Mg", "4d", 0, 0.241, 0.7477], ["Mg", "4e", 0.5, 0.245, 0.2601], ["Mg", "8f", 0.2521, 0.2482, 0.6001], ["Si", "2a", 0, 0, 0.5297]]}}, "notes_on_the_results": {"notes": ["Learned potentials relaxed some other structures of this formula and put them higher, and DFT didn't calculate them, so one may still be lower. The nearest is in space group P-6m2, and is estimated to lie about 30 meV per atom higher.", "No moments survive from a start with parallel spins."]}, "run_times": {"relaxation_and_ground_state": ["The learned potential PET-MAD, first guess at the structure, which DFT may not use (16 atoms): 11 s on 4 vCPUs (AMD EPYC).", "r²SCAN single point, 2 runs (16 atoms): 18 s (108 k-points, light settings) and 27 s (32 k-points, spin-polarised) on 4 vCPUs (Intel Xeon).", "r²SCAN single point, 2 runs (16 atoms): 10 s (108 k-points, spin-polarised, light settings) and 21 s (648 k-points) on 16 vCPUs (AMD EPYC).", "r²SCAN relaxation, 2 runs (16 atoms, 4 steps): 15 s (108 k-points) and 55 s (648 k-points) on 16 vCPUs.", "r²SCAN single point with band energies (16 atoms, 120 k-points, bands at 134 k-points): 23 s on 16 vCPUs (AMD EPYC).", "Together these used 37 vCPU-minutes."]}}